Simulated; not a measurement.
{"material": "amorphous La₄₄Zr₃₂Al₂₄ oxynitride with 27% N", "family": "amorphous high-κ oxides", "design": {"base": "La", "second": "Zr", "second_percent": 32, "third": "Al", "third_percent": 24, "fourth": null, "fourth_percent": 0, "nitrogen": 27}, "nominal_atomic_percent": {"Al": 9.75, "La": 17.87, "N": 16.04, "O": 43.36, "Zr": 12.99}, "method": "One cell of this glass, which learned potentials quenched from the melt and DFT then relaxed. One cell's values scatter about the glass's. Springs kept the hot anions from pairing. So fast a quench leaves more disorder than a real glass has, and the composition may really crystallise or unmix. VASP then calculated the cells in r²SCAN+rVV10 at one k-point, without spin. A cell counts as relaxed if no force is over 0.15 eV/Å. A learned potential proposes how the ions follow a strain or a field, and directions in which it slides are pinned. That can leave one cell's modulus a fifth too high. The moduli are Voigt's averages, an upper bound. Neighbours are counted within 1.32 times the cation's usual distance to its three nearest anions, and their means are over the cations. The mean bond length averages each kind of bond's median. The formation energy is from the elements' crystals and molecules, whose runs had their own cutoff and k-meshes, with no correction. The electrons' responses are plain r²SCAN's. The spectrum is of independent electrons on a finer mesh, with the empty bands raised by HSE06's shift. Tauc's line is fitted where α is 30,000 to 200,000 per cm, and no gap is given where it ends well below the cells' lowest transitions. The index is at 633 nm, from ε∞ in a finite field, with that spectrum's dispersion.", "check_against_measurements": {"summary": "Against measurements on dense films and bulk glasses of oxides and oxynitrides, this method's mean error, and its root-mean-square error in a change, were: density 1% low and 5% (45 cases); Young's modulus 18% low and 21% (29 cases); index 1% high and 3% (34 cases); dielectric constant κ 3% low and 37% (76 cases); Tauc gap 13% low and 23% (31 cases, and 1 with no value). Over amorphous materials of all sorts, they were 1% high and 2% for 50 bond lengths, and 1% high and 13% for 53 coordination numbers. No formation energy or thermal conductivity was compared.", "properties": {"density": {"bar": "met", "least_change_taken_as_resolved": "12%"}, "Young's modulus": {"bar": "missed, with an error in a change of 21% (23% among films), against a bar of 11% and 64% for predicting no change", "least_change_taken_as_resolved": "26%"}, "refractive index": {"bar": "missed, with an error in a change of 4.1% among films, against a bar of 3.5% and 19% for predicting no change", "least_change_taken_as_resolved": "7%"}, "dielectric constant κ": {"bar": "missed, with an error in a change of 37% (45% among films), against a bar of 15% and 90% for predicting no change", "least_change_taken_as_resolved": "57%"}, "Tauc gap": {"bar": "missed, with an error in a change of 23%, against a bar of 9% and 39% for predicting no change", "least_change_taken_as_resolved": "26%"}, "mean bond length": {"bar": "missed, with an error in a change of 2.7% among films, against a bar of 2% and 22% for predicting no change", "least_change_taken_as_resolved": "4%"}, "mean coordination number": {"bar": "missed, with an error in a change of 13% (15% among films), against a bar of 10% and 69% for predicting no change", "least_change_taken_as_resolved": "17%"}}}, "known_limit": "In the comparison with measurements, five of nine films with much La or Zr had a calculated κ of 1.6 to 1.8 times the measured one, though two of LaLuO₃ had a third too little. So a rise in κ that comes from adding either may not be real.", "atoms_in_the_cell": {"Al": 10, "La": 18, "N": 16, "O": 44, "Zr": 13}, "density_g_per_cm3": 5.33, "youngs_modulus_gpa": 85.058, "mean_coordination": 5.537, "mean_bond_length_angstrom": 2.253, "formation_energy_ev_per_atom": -3.013, "static_dielectric_constant": 22.393, "refractive_index": 2.168, "tauc_gap_ev": 3.862, "bulk_modulus_gpa": 84.782, "shear_modulus_gpa": 31.91, "electronic_dielectric_constant": 4.484, "hse06_gap_between_levels_at_gamma_ev": 3.927, "failures": [], "structure_from_the_learned_potential": {"cubic_cell_side_angstrom": 11.481, "positions_angstrom": {"Al": [[0.932, 10.802, 7.602], [11.37, 6.393, 2.39], [7.203, 10.889, 1.678], [10.847, 6.424, 10.083], [9.985, 11.354, 7.162], [2.353, 10.772, 10.248], [8.465, 1.82, 11.211], [11.089, 8.937, 2.254], [0.03, 1.68, 9.581], [10.756, 5.404, 6.928]], "La": [[0.314, 3.257, 3.537], [1.647, 2.332, 6.652], [0.464, 0.51, 1.268], [2.627, 10.349, 4.351], [2.758, 5.217, 1.274], [2.681, 5.841, 4.988], [8.745, 5.976, 4.672], [4.977, 3.878, 7.221], [8.384, 4.337, 9.031], [5.862, 3.88, 11.275], [4.295, 1.527, 2.467], [8.032, 6.961, 0.909], [4.898, 6.9, 9.783], [6.937, 9.059, 4.312], [7.096, 8.856, 7.792], [4.467, 11.254, 7.469], [4.603, 8.866, 1.484], [9.278, 9.879, 10.536]], "N": [[0.803, 5.666, 11.008], [1.395, 0.8, 10.578], [6.374, 2.718, 3.832], [7.753, 0.187, 3.339], [11.341, 0.766, 8.011], [10.278, 7.581, 3.246], [8.795, 0.783, 5.962], [4.593, 8.586, 7.943], [9.251, 3.576, 4.249], [10.188, 2.311, 10.756], [7.077, 2.149, 9.91], [1.753, 9.732, 8.856], [7.933, 0.11, 0.142], [1.751, 8.259, 5.673], [1.149, 3.121, 9.21], [5.392, 11.141, 1.229]], "O": [[4.602, 0.461, 4.689], [4.653, 3.864, 1.841], [2.462, 7.069, 9.235], [6.114, 5.048, 8.918], [10.387, 5.009, 1.827], [1.053, 3.152, 1.226], [8.979, 2.475, 7.98], [10.547, 10.036, 1.035], [3.357, 7.213, 0.177], [4.511, 9.144, 3.621], [7.924, 3.083, 0.959], [9.469, 5.56, 10.72], [6.138, 1.725, 6.928], [0.008, 3.999, 6.2], [2.24, 0.558, 2.72], [2.376, 3.394, 4.69], [4.503, 2.004, 11.415], [7.118, 6.005, 2.96], [2.833, 4.987, 7.334], [3.501, 4.346, 10.288], [4.998, 5.082, 5.323], [9.082, 4.826, 6.867], [6.316, 11.041, 9.002], [11.216, 1.505, 5.108], [0.198, 10.049, 3.559], [10.658, 6.793, 5.932], [1.192, 5.528, 3.168], [11.02, 8.118, 10.305], [11.279, 5.787, 8.51], [2.365, 9.75, 0.211], [9.274, 9.637, 4.787], [6.071, 6.219, 0.225], [7.42, 7.539, 5.906], [3.892, 0.05, 9.85], [7.68, 8.238, 10.134], [10.138, 1.407, 2.606], [6.447, 10.483, 6.149], [3.613, 2.083, 8.094], [7.203, 9.057, 1.831], [2.249, 11.327, 6.516], [4.0, 6.123, 3.043], [11.084, 10.056, 6.613], [0.748, 7.74, 1.469], [8.815, 10.74, 8.32]], "Zr": [[5.552, 4.837, 3.425], [5.802, 0.437, 10.824], [9.729, 2.737, 6.051], [1.845, 4.981, 9.173], [2.932, 2.127, 10.017], [6.535, 0.928, 4.995], [8.234, 2.457, 2.87], [1.552, 8.017, 10.974], [11.059, 4.041, 0.186], [9.762, 0.008, 4.219], [7.567, 1.011, 8.163], [2.615, 8.312, 7.644], [11.164, 8.549, 5.139]]}}, "structure_relaxed_by_dft": {"cubic_cell_side_angstrom": 11.502, "positions_angstrom": {"Al": [[0.973, 10.902, 7.489], [11.373, 6.362, 2.436], [7.235, 10.919, 1.68], [10.865, 6.434, 10.114], [10.017, 11.416, 7.187], [2.336, 10.784, 10.218], [8.483, 1.824, 11.209], [11.056, 8.909, 2.288], [0.03, 1.691, 9.584], [10.775, 5.443, 6.959]], "La": [[0.332, 3.236, 3.529], [1.661, 2.394, 6.663], [0.444, 0.433, 1.261], [2.63, 10.373, 4.312], [2.761, 5.197, 1.334], [2.705, 5.835, 5.014], [8.741, 6.002, 4.726], [4.978, 3.896, 7.316], [8.417, 4.322, 9.069], [5.868, 3.886, 11.308], [4.286, 1.515, 2.441], [8.056, 6.945, 0.938], [4.911, 6.912, 9.828], [6.936, 9.151, 4.33], [7.09, 8.877, 7.808], [4.416, 11.257, 7.507], [4.681, 8.84, 1.465], [9.254, 9.877, 10.569]], "N": [[0.81, 5.684, 11.06], [1.372, 0.785, 10.581], [6.375, 2.692, 3.745], [7.788, 0.203, 3.348], [11.396, 0.823, 7.981], [10.265, 7.541, 3.282], [8.817, 0.79, 5.982], [4.615, 8.568, 7.955], [9.226, 3.544, 4.278], [10.203, 2.314, 10.752], [7.08, 2.138, 9.918], [1.872, 9.878, 8.698], [7.957, 0.124, 0.148], [1.753, 8.29, 5.684], [1.146, 3.149, 9.274], [5.422, 11.149, 1.217]], "O": [[4.649, 0.421, 4.627], [4.637, 3.849, 1.849], [2.42, 7.122, 9.301], [6.142, 5.068, 8.986], [10.444, 4.96, 1.844], [1.103, 3.151, 1.203], [8.98, 2.458, 7.997], [10.509, 9.982, 1.05], [3.359, 7.21, 0.232], [4.504, 9.14, 3.575], [7.946, 3.104, 0.919], [9.488, 5.573, 10.762], [6.13, 1.773, 6.916], [0.02, 4.071, 6.184], [2.216, 0.56, 2.694], [2.4, 3.41, 4.687], [4.52, 2.01, 11.435], [7.148, 5.956, 2.98], [2.84, 5.032, 7.377], [3.514, 4.36, 10.31], [5.063, 5.006, 5.364], [9.108, 4.826, 6.905], [6.321, 11.063, 9.019], [11.244, 1.543, 5.115], [0.211, 10.031, 3.534], [10.623, 6.874, 6.028], [1.187, 5.527, 3.219], [11.057, 8.136, 10.316], [11.292, 5.766, 8.555], [2.311, 9.752, 0.15], [9.296, 9.655, 4.744], [6.067, 6.264, 0.269], [7.432, 7.592, 5.887], [3.892, 0.049, 9.899], [7.663, 8.235, 10.146], [10.175, 1.399, 2.583], [6.472, 10.556, 6.216], [3.595, 2.075, 8.148], [7.253, 9.081, 1.832], [2.264, 11.475, 6.398], [4.018, 6.093, 3.09], [11.117, 10.158, 6.55], [0.711, 7.716, 1.517], [8.86, 10.785, 8.351]], "Zr": [[5.57, 4.794, 3.446], [5.813, 0.447, 10.834], [9.763, 2.76, 6.074], [1.847, 5.006, 9.221], [2.919, 2.129, 10.068], [6.526, 0.982, 4.978], [8.273, 2.456, 2.832], [1.533, 7.967, 11.089], [11.105, 4.016, 0.172], [9.776, 0.02, 4.24], [7.559, 0.995, 8.13], [2.624, 8.304, 7.662], [11.193, 8.573, 5.166]]}}, "run_times": ["melt and quench on the learned potential PET-MAD-S 1.6 (with VASP's single points, to correct its pressure), 6 runs (96 to 101 atoms): 5,329 to 7,775 s each on 4 vCPUs (AMD EPYC).", "r²SCAN+rVV10 relaxation in VASP, 6 runs (96 to 101 atoms): 376 to 2,618 s each on 16 vCPUs (AMD EPYC, Intel Xeon).", "r²SCAN response to a field in VASP, 4 runs (96 to 101 atoms): 1,990 to 3,060 s each on 16 vCPUs (AMD EPYC, Intel Xeon).", "r²SCAN+rVV10 force constants in VASP, 4 runs (96 to 101 atoms): 588 to 921 s each on 16 vCPUs (AMD EPYC, Intel Xeon).", "r²SCAN+rVV10 elastic constants in VASP, 6 runs (96 to 101 atoms): 1,034 to 1,710 s each on 16 vCPUs (AMD EPYC, Intel Xeon).", "HSE06 levels in VASP, 4 runs (96 to 101 atoms): 335 to 562 s each on 16 vCPUs (AMD EPYC, Intel Xeon).", "r²SCAN optical spectrum in VASP, 4 runs (96 to 101 atoms): 935 to 1,139 s each on 16 vCPUs (AMD EPYC, Intel Xeon)."]}